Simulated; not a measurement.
{"formula": "Ca2AuSb", "space_group": "Amm2", "property": "Mössbauer parameters", "of": {"nucleus": "197Au"}, "method": {"name": "r²SCAN+rVV10", "program": "dft", "known_error": "Those of linear gold(I) were 11 to 38% too small, and those of square-planar gold(III) up to 1.9 mm/s off, most of all where the measured one is near zero."}, "notes": ["Spin–orbit coupling is left out, which can move the gradients at and beside Au and Sb. In our tests it moved some heavy elements' by next to nothing, and Bi's in Bi₂Se₃ by over half.", "The line was fitted to shifts from −1.47 to +2.45 mm/s, so one outside that range may be further off."], "structure": {"cell": {"a": 4.522, "b": 4.236, "c": 11.382}, "sites": [["Ca", "2a", 0, 0, 0], ["Ca", "2b", 0.5, 0, 0.2807], ["Au", "2a", 0, 0, 0.7314], ["Sb", "2b", 0.5, 0, 0.5618]], "relaxed_in": "r²SCAN+rVV10", "starting_structure": "a calculated one from the Alexandria database"}, "values": {"sites": {"Au": {"isomer_shift_mm_per_s": null, "quadrupole_splitting_mm_per_s": 3.97, "Vzz_1e21_V_per_m2": 37.1, "asymmetry": 0.22, "Vzz_axis": "along b"}}}, "ground_state": {"method": "r²SCAN+rVV10", "program": "dft", "energy_above_hull_meV_per_atom": 76, "magnetic_order": "none"}, "notes_on_the_results": {"notes": ["The parameters are for atoms at rest. Velocities are for the γ ray of 77.3 keV. The splitting has the sign of eQVzz, for the ground level's tabulated quadrupole moment Q of +547 mb (Stone, IAEA, INDC(NDS)-0833, 2021).", "At Au the isomer shift comes out as +6.01 mm/s.", "By Löwdin's projections in the DFT code, Au's d orbitals hold 9.71 electrons, and dxy + dx²−y² − (dxz + dyz)/2 − dz² is −0.02, with z along the axis of Vzz. These counts move charge from anions to cations, so they compare only between sites with like neighbours, and to about 0.03 electron. A positive imbalance makes Vzz more positive, but uneven p orbitals, which aren't counted, often outweigh it.", "The isomer shift is against a source in Pt, from the density at the nucleus by a straight line that is fitted to the measured shifts of 12 sites. It misses those by nearly a fifth of their range, so the shift isn't given as a value.", "The remaining notes are on the crystal's structure and ground state.", "Another structure of this formula, one from our own calculations in space group P2_1/m, lies 75 meV per atom below the crystal."]}, "run_times": {"this_property": ["r²SCAN+rVV10 single point with electric field gradients (4 atoms, 9,438 k-points): 2.5 min on 4 vCPUs (Intel Xeon).", "r²SCAN+rVV10 single point with electric field gradients on a coarser k-mesh as a check (4 atoms, 3,900 k-points): 3.9 min on 4 vCPUs (Intel Xeon).", "r²SCAN+rVV10 single point (4 atoms, 1,944 k-points): 39 s on 16 vCPUs (Intel Xeon).", "Together these used 36 vCPU-minutes."]}}